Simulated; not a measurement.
{"formula": "La4FeSb2S10", "space_group": "Pbcm", "property": "relaxed structure and ground state", "method": {"name": "LDA", "program": "dft", "in_general": "The crystal is relaxed with density functional theory in a plane-wave PAW code, using LDA, the local density approximation, with spin. DFT starts from a learned potential's guess (PET-MAD or PET-OMat) where that lies near the starting structure, and from the starting structure too where the guess goes far. A few collinear magnetic orders are tried wherever a moment survives, and the relaxation keeps the starting symmetry unless such an order lowers it. All this is at 0 K, for perfectly ordered crystals, without zero-point energy, spin–orbit coupling, a Hubbard U or long-range dispersion forces.", "caveats": ["The ground state's runs didn't search the filling of the open d or f shell, so a state of lower energy, perhaps with a gap, may have been missed.", "Its PAW files were made for PBE, and in tests two programs' LDA formation energies typically differed by 0.01 eV per atom, and by 0.02 in oxides."]}, "values": {"volume_Å3_per_atom": 20.86, "density_g_per_cm3": 5.5, "formation_energy_eV_per_atom": -1.486, "band_gap_eV": 0.0, "magnetic_order": "antiferromagnetic", "net_spin_moment_μB_per_formula_unit": 0.0, "largest_atomic_spin_moment_μB": 2.71}, "structure": {"cell": {"a": 14.798, "b": 7.439, "c": 12.886}, "sites": [["La", "4c", 0.1237, 0.25, 0], ["La", "4c", 0.6253, 0.25, 0], ["La", "4d", 0.1903, 0.6177, 0.25], ["La", "4d", 0.4374, 0.3757, 0.25], ["Fe", "4c", 0.377, 0.25, 0], ["Sb", "4d", 0.0353, 0.9423, 0.25], ["Sb", "4d", 0.2842, 0.0531, 0.25], ["S", "4d", 0.1249, 0.2418, 0.25], ["S", "4d", 0.374, 0.756, 0.25], ["S", "8e", 0.044, 0.5817, 0.1018], ["S", "8e", 0.206, 0.5883, 0.6015], ["S", "8e", 0.2918, 0.083, 0.6015], ["S", "8e", 0.4604, 0.0845, 0.1038]], "relaxed_in": "LDA", "starting_structure": "a measured one from the Crystallography Open Database", "before_relaxation": {"space_group": "Pbcm", "cell": {"a": 15.066, "b": 7.59, "c": 13.341}, "sites": [["La", "4c", 0.1226, 0.25, 0], ["La", "4c", 0.627, 0.25, 0], ["La", "4d", 0.1897, 0.6206, 0.25], ["La", "4d", 0.4372, 0.377, 0.25], ["Fe", "4c", 0.3756, 0.25, 0], ["Sb", "4d", 0.0354, 0.9549, 0.25], ["Sb", "4d", 0.2842, 0.0488, 0.25], ["S", "4d", 0.125, 0.2397, 0.25], ["S", "4d", 0.3734, 0.7597, 0.25], ["S", "8e", 0.0436, 0.5775, 0.1047], ["S", "8e", 0.2082, 0.5843, 0.6052], ["S", "8e", 0.2897, 0.0763, 0.6024], ["S", "8e", 0.4647, 0.0863, 0.1049]]}}, "measured": ["Measured at an unlisted temperature: a = 15.066 Å, b = 7.590 Å and c = 13.341 Å (Zhao et al., Inorganic Chemistry, 2009; COD 4303798). The relaxed volume is 7.0% smaller. In the measured cell, the relaxed fractional coordinates put every atom within 0.10 Å of its measured place."], "notes_on_the_results": {"notes": ["Relaxed La₄FeSb₂S₁₀: space group Pbcm, 68 atoms in the primitive cell, 20.86 Å³ per atom, 5.50 g/cm³", "Neighbours: La1 and La2 have 10 S at 3.03 to 3.22 Å. La3 has 8 S at 2.85 to 2.96 Å and 1 Sb at 3.33 Å. La4 has 8 S at 2.87 to 2.98 Å, 1 Sb at 3.30 Å and 2 Fe at 3.47 Å. Fe has 4 S at 2.20 Å and 2 La at 3.47 Å [FeS₄ tetrahedron]. Sb1 and Sb2 have 8 S (4 at 2.47 to 2.80 and 4 at 3.18 to 3.32 Å) and 1 La at 3.30 to 3.33 Å. S1 has 3 Sb (1 at 2.59, 1 at 2.74 and 1 at 2.80 Å) and 3 La (1 at 2.96 and 2 at 3.22 Å). S2 has 1 Sb at 2.58 Å and 5 La at 2.91 to 3.22 Å. S3 and S4 have 2 Sb (1 at 2.47 and 1 at 3.18 to 3.29 Å) and 3 La at 2.90 to 3.09 Å. S5 and S6 have 1 Fe at 2.20 Å, 4 La at 2.85 to 3.10 Å and 1 Sb at 3.23 to 3.32 Å. The shortest Sb–Sb distance is 3.78 Å and Fe–Sb 3.80 Å.", "Formation energy: −1.486 eV per atom, from double hcp La (space group P6_3/mmc), hcp Fe (space group P6_3/mmc; LDA puts this form 160 meV per atom lower than bcc Fe), rhombohedral Sb (space group R-3m) and orthorhombic S₈ (space group Fddd).", "Magnetism: undecided, since the lowest states are too close to rank with confidence. One has a net moment of 4.0 μB per formula unit, and the results here are for another, which is antiferromagnetic, with no net moment. Spins are opposed in all of the Fe–Fe pairs at 5.21 Å and in none at 6.44 Å. The spins form (100) layers 3.6 to 11.2 Å apart, two up and two down. The moments within atomic spheres, whose radii are about 0.4 of each atom's shortest bond and so grow with it, are Fe ±2.71, S5 ±0.09, S6 ±0.09 μB.", "This is the lowest state found from 17 collinear starts. On the structure relaxed from parallel spins, rougher runs with fewer k-points give the states these energies in meV per Fe, by the share of Fe–Fe pairs that are opposed: this order (all at 5.21 Å, none at 6.44 Å and none at 11.76 Å), −2.4; all at 5.21 Å, none at 6.44 Å and all at 11.76 Å, −1.8; parallel, 0; none at 5.21 Å, none at 6.44 Å and all at 11.76 Å, +1.0. With each relaxed and with the full k-points, this state lies 2.7 meV per Fe below parallel spins. The list leaves out further states, from +1.6 up.", "Band gap (LDA): none, or under 0.05 eV. Its Fermi level lies about 0.3 eV above a gap of about 0.4 eV, with 8 electrons between them for every 136 atoms. The density of states at the Fermi level, averaged over about 0.1 eV, is 0.18 per eV per atom."]}, "run_times": {"this_calculation": ["The learned potential PET-OMat, first guess at the structure, which DFT may not use (68 atoms): 11 s on 4 vCPUs (AMD EPYC).", "LDA single point, 22 runs: from 16 s (68 atoms, 24 k-points, light settings) to 4.4 min (68 atoms, 72 k-points, spin-polarised) on 16 vCPUs, summing to 33 min.", "LDA relaxation, 2 runs (spin-polarised): 3.0 min (68 atoms, 45 k-points, 7 steps) and 6.3 min (136 atoms, 18 k-points, 6 steps) on 16 vCPUs (AMD EPYC).", "LDA single point with band energies (136 atoms, 36 k-points, bands at 39 k-points, spin-polarised): 10 min on 16 vCPUs (AMD EPYC).", "Together these used 14 vCPU-hours."]}}